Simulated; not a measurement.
{"formula": "ZnTiO3", "space_group": "R3c", "property": "point defect", "of": {"defect": "Zn on Ti's site"}, "method": {"name": "HSE06 supercell at one k-point, with the atoms held where r²SCAN left them after a search in PBEsol, and corrected for its size", "program": "VASP 6.6.1, with our DFT code for the band gap and the permittivities, and pydefect 0.10.1 for the correction", "known_error": "This sort of defect wasn't checked systematically, but donors' levels deeper than 0.1 eV were 0.3 eV from measured ones on average, and anion vacancies' 0.5 eV; it binds localised holes less deeply than our study in r²SCAN, by up to 2 eV in the widest gaps."}, "notes": ["Charges from +4 to −2 were calculated, in a supercell of 80 atoms whose images lie 10.2 Å apart. There, at one mean-value k-point, away from Γ, VASP relaxed 22 defect structures with PBEsol, and then, with r²SCAN, the best at each charge that the defect held. A relaxation stops, often at its first step in the second functional, once it is predicted to gain under 4 meV more in the first or 8 meV in the second, and that gain is counted. One that runs out of steps may have up to 50 meV left. The size correction (after Kumagai and Oba) uses a static permittivity of 28 to 37 by axis.", "Only the nearest neighbours are listed, so longer bonds may be left out.", "In such a compound of Ti, HSE06's gap may be too wide as well as too narrow, and the levels' depths err with it.", "The remaining notes are on the crystal's structure and ground state.", "A real form can lie above another if it is made at high pressure or temperature. DFT can also misrank two forms, as r²SCAN puts rutile above anatase, and hcp Co above bcc.", "In a wide-gap oxide of Ti, V, Nb, Ta, Mo or W, the gap in r²SCAN is typically 0 to 15% below the measured edge of absorption, by our tests."], "caution": "Some of these results are doubtful; see the notes after them.", "values": {"host_band_gap_eV": 4.57, "stable_charges": null, "transition_levels": [{"charges": "+1/-2", "above_valence_band_eV": null, "below_conduction_band_eV": null}]}, "structure": {"cell": {"a": 5.083, "c": 13.752}, "sites": [["Zn", "6a", 0, 0, 0], ["Ti", "6a", 0, 0, 0.2204], ["O", "18b", 0.0429, 0.3434, 0.2829]], "relaxed_in": "r²SCAN", "starting_structure": "a calculated one from the Materials Project"}, "ground_state": {"method": "r²SCAN", "program": "our DFT code", "energy_above_hull_meV_per_atom": 35, "magnetic_order": "none"}, "notes_on_the_results": {"notes": ["VASP then ran HSE06 on four of the defect's structures and on the perfect cell, with the atoms held. Those are the states that were stable in r²SCAN or might become so, and the hybrid hasn't tested any other charge. The valence-band top is the perfect cell's highest level, moved by r²SCAN's step from its k-point to the true top, and the gap of 4.6 eV is HSE06's by our DFT code.", "The study in r²SCAN has these doubts. The closed shell at a charge of 0 came out unstable beside a stable open one, from whose structure it wasn't started. So a lower form or spin of it may have been missed, and its energy and levels aren't settled. Whether the perfect crystal traps a hole as deeply isn't known. The hybrid ran only on its structures, so a level beside a charge of 0 isn't settled here either.", "As the Fermi level rises through the gap, the defect's charge seems to go from +1 to −2. (+1/−2) isn't settled, and came out 0.75 eV above the valence-band top and 3.82 eV below the conduction-band bottom. It takes more than one electron at once (negative U), and there the charge 0 lies 0.19 eV higher and −1 lies 0.04 eV higher.", "Counting from the valence-band top, the study from r²SCAN's energies, in the same gap, has (+1/−1) unsettled at 0.69 eV; (−1/−2) at 0.82 eV. That study's energy at a charge of −1 isn't plain r²SCAN's, whose self-interaction tends to spread a carrier. The trapped hole's energy is taken from its orbital, as calculated in the same structure without that carrier. Not all of that study's levels are settled.", "At a charge of −2, it has 6 O at 1.99 to 2.20 Å, where Ti had 6 O at 1.86 to 2.12 Å. At a charge of +1, with one unpaired electron and 76% of the atoms' spin on two O, it has 5 O at 1.91 to 2.07 Å, where Ti had 6 O at 1.86 to 2.12 Å (of which 1 O is now 2.39 Å away), and lies 0.5 Å off the site, and one O atom has moved 1.6 Å off its site.", "At a charge of +1, HSE06 leaves a force of 1.1 eV/Å, net of any in the perfect cell, on an atom, so that state might gain up to some tenths of an eV by relaxing. With self-interaction taken out, the study in r²SCAN traps a hole 0.82 eV from the valence-band top, at a charge of −1. Methods can differ by half an eV or more on such a carrier, even on one structure.", "The remaining notes are on the crystal's structure and ground state.", "Another structure of this formula, one from the Materials Project in space group R-3, lies 26 meV per atom below the crystal."]}, "run_times": {"this_property": ["Our DFT code, r²SCAN single point (10 atoms, 108 k-points): 6 s on 4 vCPUs (Intel Xeon 6975P-C).", "Our DFT code, HSE06 single point with band energies (10 atoms, 4×4×4 k-mesh, bands at 2 k-points): 19 s on 16 vCPUs (AMD EPYC).", "Our DFT code, r²SCAN single point with band energies (10 atoms, 6×6×6 k-mesh, bands at 4 k-points): 11 s on 4 vCPUs (AMD EPYC).", "Our DFT code, r²SCAN DFPT Γ-point phonons, permittivity and Born charges with their ground state (10 atoms, 108 k-points, further k-points of its own for the field's response): 24 s on 4 vCPUs (AMD EPYC 9R45).", "pydefect, finite-size charge corrections, 32 runs: 2 to 5 s each on 4 vCPUs, summing to 77 s.", "Its runs, timed or not, include those on the perfect crystal, and the semilocal search for the defect's structures."]}}